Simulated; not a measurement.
{"step": "Ta((CH3)3CN)(N(CH3)2)(NH)* → Ta((CH3)3CN)(NH)* + N(CH3)2*", "face": "ε-TaN(10-11)", "about": "Part of a network of reactions for the thermal atomic layer deposition of TaN on itself. The slab was cut from the crystal at rev-vdW-DF2's lattice (a = 5.210, c = 2.913 Å), and is 9.2 Å thick, with its lowest 58% of atoms held and N outermost. In rev-vdW-DF2 it had the lowest surface energy of 12 endings with the film's own formula, of 4 low-index faces that aren't polar, each in its smallest cell. In rev-vdW-DF2's tests of this slab with Cl, CO and an adatom, a finer k-mesh than the energies' moved an energy of adsorption by up to 0.02 eV (0.7%), a wider cell (where the site was the same) by 0.006 eV (0.3%), and more held layers by 0.03 eV (1.1%), where the percentages are of those energies' mean size. Vibrations are taken on a rigid slab, so by the reduced mass the stretch of a bond to one of its N, other than H's, can be a quarter or more too low. The film is taken to be this form of the crystal, though it may grow in another, or be amorphous.", "method": "Plane-wave PAW DFT in our DFT code. rev-vdW-DF2 made the structures and vibrations, from starts that learned potentials proposed, and r²SCAN+rVV10, optB88-vdW and RPBE are single points on those structures. optB88-vdW is close kin to rev-vdW-DF2, so their agreement shows little, and RPBE has no dispersion, so it binds large fragments too weakly. A star marks what is adsorbed. Each fragment is alone in its cell on a clean face, where a film that grows is crowded and rough. Energies are electronic, with no zero-point energy unless they say so. The slab is Ta84N84, with its lowest 98 atoms held, in a cell of 1.96 nm² by 27.5 Å, with a dipole correction. Its k-mesh is 2×2 shifted for structures and 2×2 shifted for energies, which are extrapolated from a Gaussian smearing of 0.2 eV. Each energy had a search for lower electronic states. rev-vdW-DF2's also tested for a magnet, and the other methods have spin only where it found one. Wavenumbers are with the slab held still, so by the reduced mass the stretch of a bond to one of its atoms is too low, by up to about half where that atom is much the lighter. Reactants and products are each at their lowest found, and apart, from runs that aren't among those timed here. Atoms count as bonded within 1.22 times the sum of their covalent radii plus 0.1 Å, and hollows of different stacking aren't told apart.", "search": "The learned potential PET-MAD began 18 scans and 40 guesses with the bonds half made, and refined the lowest, which it also tried at 24 other places. Another learned potential climbed from 32 copies of the lowest tops. DFT tried 2 of the lowest paths, and a lower one may exist. Moves between sites and conformers are taken to be faster than the step. One calculator jumped between all these structures, which is the likely cause of any warning on its trajectory's energy.", "known_errors": ["Against 15 barriers of small molecules on Ru, Rh, Ir and NiAl, derived from measurements (three are those of functionals that match molecular beams, one of them RPBE), the mean absolute error was 0.41 eV (46% of the mean size) in rev-vdW-DF2, 0.50 (55%) in r²SCAN+rVV10, 0.35 (39%) in optB88-vdW and 0.16 (18%) in RPBE. On average rev-vdW-DF2 put the 7 from the gas 0.56 eV (77%) too low, the 5 splittings on the surface 0.29 eV (31%) too low and the 3 recombinations 0.28 eV (22%) too high. In rev-vdW-DF2, 29 differences between them of over 0.2 eV (0.87 on average) were 58% off, and 86% had the right sign. So rev-vdW-DF2 missed our pass mark (0.2 eV and 25%, with differences under 50% off and 85% right in sign). RPBE met it. Trends between faces are barely tested. No measured case had a halogen, a precursor or a large ligand, or was on Mo or a silicide.", "In all 26 whole reactions that were checked against tabulated enthalpies (of metal halides, carbonyls and RuO₄), all four methods put the way from the gaseous precursor to the film too far uphill, by a mean 1.6 to 1.9 eV a molecule (47% to 57% of the mean size). Their spread doesn't show this error, and how it's shared among the steps is unknown.", "A random 162 steps were searched again on PET-MAD alone, about three times as hard and from another seed. In rev-vdW-DF2 its top was over 0.1 eV lower (about 14% of a typical barrier) in 24, and that much higher in 11. Only 10 of the lower ones were converged saddles that lead to the products, and those were at most 0.5 eV lower.", "As a test of the program alone, VASP made r²SCAN+rVV10 single points on the same structures for 1099 steps of smaller fragments without spin. Its barriers differed from our DFT code's by a mean 0.004 eV (0.6% of their mean size), and by at most 0.03."], "outcome": "The top is a saddle that was converged on DFT's forces, with a negative curvature along its mode. DFT relaxations from its two sides gave the structures before and after it. Those could stop at 0.05 eV/Å, so either may be a shelf and no true minimum.", "top_above_the_reactants_eV": {"rev-vdW-DF2": 1.09, "r²SCAN+rVV10": 1.21, "optB88-vdW": 1.07, "RPBE": 1.21, "range": "0.14 eV, 12% of their mean size (0.14 eV without RPBE)"}, "reaction_energy_eV": {"rev-vdW-DF2": 0.3, "r²SCAN+rVV10": 0.34, "optB88-vdW": 0.27, "RPBE": 0.42, "range": "0.15 eV, 45% of their mean size (0.07 eV without RPBE)", "signs": "agree"}, "rates": {"about": "By transition-state theory, at kT/h over the highest in free energy of the top and the two sides, with no tunnelling, diffusion or count of equivalent paths. Where two fragments meet, a constant is per site, and is to be multiplied by both coverages. The adsorbate's atoms vibrate harmonically on a rigid slab, with imaginary modes and those under 50 cm⁻¹ raised to that, which understates the entropy of what is loosely bound.", "°C": [200, 300, 400], "forward": {"rev-vdW-DF2_zero_point_change_to_the_top_eV": 0.0, "rev-vdW-DF2_prefactor_over_the_top_at_300_°C_per_s": "8.9e+11", "log10_rate_constant_per_s": {"rev-vdW-DF2": [0.4, 2.4, 3.9], "r²SCAN+rVV10": [-0.9, 1.4, 2.9], "optB88-vdW": [0.6, 2.5, 3.9], "RPBE": [-0.9, 1.3, 2.9], "range": [1.5, 1.2, 1.0], "range_without_RPBE": [1.5, 1.1, 1.0]}}, "backward": {"rev-vdW-DF2_zero_point_change_to_the_top_eV": -0.01, "rev-vdW-DF2_prefactor_over_the_top_at_300_°C_per_s": "1.4e+12", "log10_rate_constant_per_s": {"rev-vdW-DF2": [3.8, 5.3, 6.3], "r²SCAN+rVV10": [3.0, 4.6, 5.7], "optB88-vdW": [3.7, 5.2, 6.2], "RPBE": [3.8, 5.3, 6.3], "range": [0.8, 0.7, 0.6], "range_without_RPBE": [0.8, 0.7, 0.6]}}}, "in_rev-vdW-DF2": {"apart": {"Ta((CH3)3CN)(N(CH3)2)(NH)*": "Ta to 1 N and 4 Ta; N to 1 Ta; N to 2 Ta", "Ta((CH3)3CN)(NH)*": "Ta to 1 N and 4 Ta; N to 1 Ta (×2)", "N(CH3)2*": "N to 1 Ta"}, "along_the_path": {"before": {"eV_against_the_top_on_the_structures_mesh": -1.05, "parting_Ta1–N20_Å": 2.2, "bonded": "Ta to 1 N and 4 Ta; N to 1 Ta; N to 2 Ta"}, "top": {"eV_against_the_top_on_the_structures_mesh": 0.0, "parting_Ta1–N20_Å": 3.93, "bonded": "Ta to 1 N and 4 Ta; N to 2 Ta (×2)"}, "after": {"eV_against_the_top_on_the_structures_mesh": 0.0, "parting_Ta1–N20_Å": 4.03, "bonded": "Ta to 1 N and 4 Ta; N to 2 Ta (×2)"}}, "at_the_top": {"bonds_to_the_slab_Å": {"Ta1–N(s)": [2.11], "Ta1–Ta(s)": [2.75, 3.16, 3.26, 3.43], "N20–Ta(s)": [2.13, 2.69], "N25–Ta(s)": [2.15, 2.35]}, "own_bonds_Å": {"C2–C6": 1.54, "C6–C7": 1.56, "C6–C11": 1.54, "Ta1–N15": 1.81, "C6–N15": 1.44, "C16–N20": 1.48, "N20–C21": 1.48, "Ta1–N25": 2.07}, "bader_charge_e": -0.85, "bader_charges_e": {"Ta1": 1.65, "C2": 0.03, "C6": 0.42, "C7": -0.03, "C11": 0.02, "N15": -1.2, "C16": 0.29, "N20": -1.16, "C21": 0.31, "N25": -1.47}, "work_function_eV": {"clean": 4.27, "with_it": 3.85}, "d_band_centre_of_the_bonded_atoms_when_clean_eV": 0.92, "largest_move_of_a_slab_atom_Å": 0.19, "wavenumbers_cm-1": "36 45 58 67 86 105 113 147 158 168 180 189 228 236 260 268 270 285 286 298 355 356 366 458 487 509 518 533 554 713 746 781 864 899 901 947 999 1005 1021 1065 1085 1110 1115 1167 1190 1194 1224 1295 1338 1362 1378 1404 1404 1414 1421 1425 1429 1433 1435 1440 1441 1458 2760 2853 2861 2902 2916 2929 2935 2937 2998 3002 3010 3013 3014 3020 3045 3323", "structure_Å": "Ta1 0.00 0.00 1.34; C2 1.65 1.91 4.45; H3 0.82 1.49 5.03; H4 2.40 1.12 4.28; H5 2.12 2.72 5.04; C6 1.13 2.45 3.10; C7 2.35 3.01 2.31; H8 2.94 3.71 2.91; H9 1.94 3.59 1.44; H10 3.00 2.18 1.98; C11 0.12 3.58 3.35; H12 -0.71 3.22 3.97; H13 -0.30 3.93 2.39; H14 0.59 4.43 3.86; N15 0.51 1.37 2.40; C16 2.53 -3.78 2.01; H17 3.45 -3.58 1.46; H18 2.60 -4.78 2.49; H19 2.46 -3.03 2.83; N20 1.34 -3.69 1.15; C21 0.17 -3.91 2.02; H22 0.24 -4.88 2.54; H23 -0.77 -3.90 1.46; H24 0.14 -3.11 2.80; N25 -2.03 -0.13 0.93; H26 -2.79 -0.25 1.62; Ta(s) 0.40 0.55 -1.33; Ta(s) -2.07 -1.78 -0.73; Ta(s) -2.29 1.47 -0.47; Ta(s) 1.24 -2.29 -0.45; N(s) 1.73 -0.35 0.18; Ta(s) 1.51 -5.57 -0.78"}}, "notes": ["Whatever has over nine atoms other than H is in a wider cell than the rest. Each energy is taken against its own cell's clean slab."], "doubts": ["Some of these results are doubtful; see the notes after them."], "notes_on_the_results": {"doubts": ["On a rigid slab the saddle has no imaginary mode, so its lowest one is left out of the rates."]}, "run_times": ["a search for a fragment's poses with the learned potential PET-MAD (194 atoms): 1,507 s on 16 vCPUs (AMD EPYC).", "a search for a step's saddles with the learned potential PET-MAD (194 atoms): 2,907 s on 16 vCPUs (AMD EPYC).", "rev-vdW-DF2 search for a saddle and its ends in our DFT code, with the learned potential PET-MAD choosing the steps, 2 runs (194 atoms): 3,876 to 5,182 s each on 16 vCPUs (Intel Xeon).", "rev-vdW-DF2 relaxation of a slab in our DFT code (168 atoms): 202 s on 16 vCPUs (Intel Xeon).", "a run of our DFT code that needed more memory, 2 runs (168 to 194 atoms): 312 to 479 s each on 16 vCPUs (AMD EPYC, Intel Xeon).", "rev-vdW-DF2 single point on a slab in our DFT code, with a search for lower electronic states, 2 runs (168 to 194 atoms): 890 to 933 s each on 32 vCPUs (AMD EPYC).", "r²SCAN+rVV10 single point on a slab in our DFT code, with a search for lower electronic states, 2 runs (168 to 194 atoms): 1,000 to 1,316 s each on 16 vCPUs (Intel Xeon).", "optB88-vdW single point on a slab in our DFT code, with a search for lower electronic states, 2 runs (168 to 194 atoms): 289 to 496 s each on 16 vCPUs (Intel Xeon).", "RPBE single point on a slab in our DFT code, with a search for lower electronic states, 2 runs (168 to 194 atoms): 174 to 431 s each on 16 vCPUs (AMD EPYC, Intel Xeon).", "rev-vdW-DF2 single point on a slab in our DFT code, with a search for lower electronic states (168 atoms): 192 s on 16 vCPUs (AMD EPYC).", "searches for saddles and their ends with a learned potential, and not DFT (194 atoms): 40 s on one shared H100.", "rev-vdW-DF2 force constants of an adsorbate by finite differences in our DFT code, 5 runs (194 atoms): 3,809 to 6,038 s each on 16 vCPUs (AMD EPYC, Intel Xeon)."]}